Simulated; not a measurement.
{"formula": "Sc2CSb", "space_group": "R-3m", "property": "plasma frequency and Fermi velocity", "method": {"name": "r²SCAN", "program": "The DFT code and BoltzTraP2 26.3.1", "known_error": "In our tests on 28 metals, its plasma frequencies missed the measured ones by 13% in the median and were mostly too high, most of all in the magnets Fe and FeSn, at 1.7 and 2.6 times the measured."}, "notes": ["BoltzTraP2 interpolated the bands from 319 irreducible k-points. The sums over the Fermi surface are at 300 K, without spin–orbit coupling. The plasma frequency is Drude's, unscreened. All electrons are taken to have one mean free path λ, which isn't calculated. Correlations that make electrons heavier are left out."], "structure": {"cell": {"a": 3.422, "c": 21.378}, "sites": [["Sc", "6c", 0, 0, 0.2775], ["C", "3a", 0, 0, 0], ["Sb", "3b", 0, 0, 0.5]], "relaxed_in": "r²SCAN", "starting_structure": "a calculated one from the Alexandria database"}, "values": {"plasma_frequency_eV": 4.41, "rms_fermi_velocity_1e5_m_per_s": 6.97, "resistivity_times_mean_free_path_1e-16_ohm_m2": 21.2, "lowest_plasma_frequency_eV": 1.27, "highest_plasma_frequency_eV": 5.32, "resistivity_times_mean_free_path_along_best_axis_1e-16_ohm_m2": 15.0, "resistivity_times_mean_free_path_along_worst_axis_1e-16_ohm_m2": 116}, "ground_state": {"method": "r²SCAN", "program": "dft", "energy_above_hull_meV_per_atom": 18, "magnetic_order": "none"}, "notes_on_the_results": {"notes": ["The plasma frequency is 5.32 eV in the ab plane and 1.27 along c, with a root mean square of 4.41. On their own k-mesh, these sums have 0.28 states per eV and atom at the Fermi level.", "The resistivity times λ is 15.0 × 10⁻¹⁶ Ω m² in the ab plane and 116 along c, with a harmonic mean of 21.2.", "The remaining notes are on the crystal's structure and ground state.", "Another structure of this formula, one from OQMD in space group P6_3/mmc, lies 13 meV per atom below the crystal."]}, "run_times": {"this_property": ["r²SCAN single point with band energies, 3 runs (4 atoms, 722 k-points): from 11 s (bands at 132 k-points) to 15 s (bands at 320 k-points) on 4 vCPUs (AMD EPYC), summing to 39 s.", "BoltzTraP2, band interpolation and Boltzmann transport, 2 runs (4 atoms, 3 bands): 6 s (319 irreducible k-points) and 7 s (132 irreducible k-points) on 4 vCPUs (AMD EPYC).", "Together these used 3.5 vCPU-minutes."]}}